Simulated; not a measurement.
{"formula": "Li2SbAsS4", "space_group": "Imma", "property": "Mössbauer parameters", "of": {"nucleus": "121Sb"}, "method": {"name": "r²SCAN", "program": "dft", "known_error": "In our tests its isomer shifts missed 16 measured ones by 0.5 mm/s on average, and its quadrupole couplings missed 83 measured ones of various elements, three of them Sb's, by 10% in the median."}, "notes": ["The parameters are for atoms at rest. Velocities are for the γ ray of 37.13 keV. The coupling is eQVzz, for the ground level's tabulated quadrupole moment Q of −543 mb (Stone, IAEA, INDC(NDS)-0833, 2021).", "The isomer shift is against InSb, from the density at the nucleus by a straight line that is fitted to the measured shifts of 16 sites. In our tests that line put InSb itself at +0.47 mm/s, and not at zero. How well it ranks similar crystals hasn't been tested.", "Spin–orbit coupling is left out, which can move the gradients at and beside Sb. In our tests it moved some heavy elements' by next to nothing, and Bi's in Bi₂Se₃ by over half.", "The remaining notes are on the crystal's structure and ground state.", "The gap in r²SCAN is typically 20 to 30% too narrow, by our tests."], "values": {"sites": {"Sb": {"isomer_shift_mm_per_s": -9.14, "quadrupole_coupling_mm_per_s": 0.79, "Vzz_1e21_V_per_m2": -1.8, "asymmetry": 0.26, "Vzz_axis": "at 51° to its shortest bond (to S)"}}}, "structure": {"cell": {"a": 7.501, "b": 7.644, "c": 10.695}, "sites": [["Li", "4a", 0, 0, 0], ["Li", "4c", 0.25, 0.25, 0.25], ["Sb", "4b", 0, 0, 0.5], ["As", "4d", 0.25, 0.25, 0.75], ["S", "8h", 0, 0.0114, 0.7547], ["S", "8i", 0.241, 0.25, 0.9945]], "relaxed_in": "r²SCAN", "starting_structure": "a calculated one from the Alexandria database"}, "ground_state": {"method": "r²SCAN", "program": "dft", "energy_above_hull_meV_per_atom": 93, "magnetic_order": "none"}, "notes_on_the_results": {"notes": ["By Löwdin's projections, Sb's valence shell holds 1.94 s and 2.24 p electrons, of which the p orbital along the axis of Vzz holds 0.75 electrons, and the two across it 0.74 each on average. These counts move charge from anions to cations, so they compare only between sites with like neighbours, and to about 0.03 electron. In our tests an imbalance of under 0.2 electron followed the gradient poorly. In a few test crystals an s electron was worth about −19 mm/s of shift, and a p electron +1."]}, "run_times": {"this_property": ["r²SCAN single point with electric field gradients (16 atoms, 5×5×5 k-mesh): 31 s on 4 vCPUs (Intel Xeon).", "r²SCAN single point (16 atoms, 5×5×5 k-mesh): 34 s on 4 vCPUs (Intel Xeon).", "Together these used 4.3 vCPU-minutes."]}}